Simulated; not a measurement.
{"formula": "Ba2Au5Al5", "space_group": "Amm2", "property": "orbital make-up of the electronic states", "method": {"name": "r²SCAN, with Löwdin's projections of the states", "program": "our DFT code", "known_error": "In our tests on 61 crystals, our DFT code and VASP agreed within 0.05 eV on a centre and 1 point on a share nine times in ten, but another choice of orbitals often changes a share by 10 to 60% of itself, and typically moves a centre by 0.1 eV, or by 0.3 for an early metal's d and 0.7 for a metal's p."}, "notes": ["Our DFT code projects the states on free atoms' orbitals, made orthogonal by Löwdin's method, and our own script averages over energy, so counts and shares are approximate.", "A shell's centre is the mean energy of the middle 80% of its filled states, over all its element's atoms, and its marks are the means around their 10% and 90% points. Its count includes its share of the bonds, so a formally empty shell has one too.", "Energies are from the Fermi level, and states are counted down to −12 eV, or −17 for Ba 5p and Al 3p. A shell may have gaps between its marks, so its centre is a mean and needn't be a level. Weight in a distant band can pull a mark far out, and the centre too.", "Densities of states are of both spins, and are converged to about 5%, except beside narrow peaks and in dips. Those at the Fermi level are averaged over about 0.1 eV, so beside a steep edge they take in its tail.", "The rest of the states lies in shells that aren't named, such as most elements' outer s, or in no orbital, as between the atoms. Most metals' empty p shells aren't projected on, so their neighbours' counts and shares take in part of that weight.", "The empty d shell of Ba is projected on for the shares, and not for the counts.", "The d shell of Ba is wide enough to take in part of the neighbours' states, so its weight at the Fermi level can be too high.", "These states are calculated without spin–orbit coupling, which would split Au 5d and Ba 5p."], "values": {"filled_shells": {"Ba 5p": {"electrons_per_atom": 6.0, "centre_eV": -13.88, "lower_mark_eV": -14.1, "upper_mark_eV": -13.2}, "Au 5d": {"electrons_per_atom": 9.6, "centre_eV": -5.24, "lower_mark_eV": -6.4, "upper_mark_eV": -3.9}, "Al 3p": {"electrons_per_atom": 2.6, "centre_eV": -3.59, "lower_mark_eV": -7.9, "upper_mark_eV": -0.6}}, "states_at_the_fermi_level_per_eV_per_atom": 0.31, "mean_states_per_eV_per_atom_in_ranges_from_the_fermi_level": {"−1.5 to 0 eV": 0.37, "−0.3 to 0 eV": 0.29, "0 to 0.3 eV": 0.33, "0 to 1.5 eV": 0.31}, "shares_at_the_fermi_level_percent": {"Al 3p": 36, "Ba 5d": 29, "Au 5d": 8, "the rest": 27}, "states_at_the_fermi_level_per_eV_per_atom_of_its_element": {"Ba 5d": 0.54, "Au 5d": 0.056, "Al 3p": 0.27}}, "structure": {"cell": {"a": 5.553, "b": 11.03, "c": 8.402}, "sites": [["Ba", "2a", 0, 0, 0], ["Ba", "2b", 0.5, 0, 0.3276], ["Au", "2a", 0, 0, 0.596], ["Au", "4d", 0, 0.1942, 0.3598], ["Au", "4e", 0.5, 0.1897, 0.9289], ["Al", "2b", 0.5, 0, 0.7469], ["Al", "8f", 0.2489, 0.2016, 0.6446]], "relaxed_in": "r²SCAN", "starting_structure": "a calculated one, made by putting other elements into a structure from the Materials Project or the Crystallography Open Database and relaxing it with the learned potential PET-OMat"}, "ground_state": {"method": "r²SCAN", "program": "our DFT code", "energy_above_hull_meV_per_atom": 0, "magnetic_order": "none"}, "notes_on_the_results": {"notes": ["Within 1.5 eV of the Fermi level the density of states, per eV and atom and averaged over about 0.1 eV, is highest (0.48) at −0.55 eV. It stays above half of that from −1.63 to +0.42 eV, which reaches beyond those 1.5 eV. Within 1.5 eV of the Fermi level it is lowest (0.21) at +1.05 eV."]}, "run_times": {"this_property": ["Our DFT code, r²SCAN single point with density of states, 2 runs (12 atoms, 252 k-points, 1,200-point k-mesh for the density of states): 62 to 72 s each on 16 vCPUs (AMD EPYC).", "Of these, the runs added for the analysis of the shells (methods run: r²SCAN) used 17 vCPU-minutes.", "Of these, the runs added for the analysis of the Fermi level (methods run: r²SCAN) used 19 vCPU-minutes.", "A calculation may also rest on runs that weren't added for it."]}}